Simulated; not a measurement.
{"formula": "SnGe3Se4", "space_group": "Pmn2_1", "property": "Mössbauer parameters", "of": {"nucleus": "119Sn"}, "method": {"name": "r²SCAN+rVV10", "program": "dft", "known_error": "In our tests its isomer shifts missed 27 measured ones by 0.12 mm/s on average, and its splittings were typically a quarter off, and too large for tin(II)."}, "notes": ["The parameters are for atoms at rest. Velocities are for the γ ray of 23.87 keV. The splitting has the sign of eQVzz, for the excited level's tabulated quadrupole moment Q of −132 mb (Stone, IAEA, INDC(NDS)-0833, 2021).", "The isomer shift is against CaSnO₃ or SnO₂, from the density at the nucleus by a straight line that is fitted to the measured shifts of 27 sites. How well it ranks similar crystals hasn't been tested.", "Spin–orbit coupling is left out, which can move the gradients at and beside Sn. In our tests it moved some heavy elements' by next to nothing, and Bi's in Bi₂Se₃ by over half."], "caution": "The crystal's structure or ground state is in some doubt; see the notes after the results.", "values": {"sites": {"Sn": {"isomer_shift_mm_per_s": 3.33, "quadrupole_splitting_mm_per_s": 1.27, "Vzz_1e21_V_per_m2": -14.8, "asymmetry": 0.46, "Vzz_axis": "at 45° to its shortest bond (to Se)"}}}, "structure": {"cell": {"a": 7.354, "b": 11.109, "c": 5.952}, "sites": [["Sn", "2a", 0, 0.1542, 0], ["Ge", "2a", 0, 0.8241, 0.4824], ["Ge", "4b", 0.2533, 0.6633, 0.9814], ["Se", "2a", 0, 0.1781, 0.5247], ["Se", "2a", 0, 0.8154, 0.0408], ["Se", "4b", 0.2454, 0.67, 0.5398]], "relaxed_in": "r²SCAN+rVV10", "starting_structure": "a calculated one from the Alexandria database"}, "ground_state": {"method": "r²SCAN+rVV10", "program": "dft", "energy_above_hull_meV_per_atom": 136, "magnetic_order": "none"}, "notes_on_the_results": {"notes": ["By Löwdin's projections, Sn's valence shell holds 1.83 s and 1.79 p electrons, of which the p orbital along the axis of Vzz holds 0.73 electrons, and the two across it 0.53 each on average. These counts move charge from anions to cations, so they compare only between sites with like neighbours, and to about 0.03 electron. In our tests such counts followed large changes of a gradient, but not always those of about 10%. In a few test crystals an s electron was worth about +3.6 mm/s of shift, and a p electron −0.4.", "The remaining notes are on the crystal's structure and ground state.", "In r²SCAN+rVV10, a gap as narrow as this crystal's is often half the real one, or less."]}, "run_times": {"this_property": ["r²SCAN+rVV10 single point with electric field gradients (16 atoms, 80 k-points): 32 s on 16 vCPUs (Intel Xeon).", "r²SCAN+rVV10 single point (16 atoms, 80 k-points): 47 s on 16 vCPUs (Intel Xeon).", "Together these used 21 vCPU-minutes."]}}